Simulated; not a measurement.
{"material": "AlN with Zn on 16.7% of the cation sites and Ti on 16.7% of the cation sites, as a (0001) film at +3% biaxial strain", "series": ["AlN with 8 X on cation sites and 8 Ti on cation sites, in a cell of 48 formula units, as a film at +3% strain: the element X changes", "AlN with n Zn on cation sites and n Ti on cation sites, in a cell of 48 formula units, as a film at +3% strain: the number n changes", "AlN with 8 Zn on cation sites and 8 Ti on cation sites, in a cell of 48 formula units, as a film: the strain changes", "AlN with 8 Zn on cation sites and 8 X on cation sites, in a cell of 48 formula units, as a film at +3% strain: the element X changes"], "method": "Plane-wave PAW DFT in our DFT code, with static nuclei, in a neutral periodic cell of 48 formula units, Al32Zn8Ti8N48. Structures were searched with the learned potential PET-MAD, which also proposed the steps, and relaxed on r²SCAN+rVV10's forces at the k-point (¼, ¼, ¼). Values in r²SCAN, PBEsol and LDA are each relaxed again in that functional, on its own lattice, and HSE06's are single points on the r²SCAN+rVV10 structures. Energies, gaps and charges are taken on four k-points that include Γ, after a search for lower electronic states, which also tries spin in the main method, and in the others if the gap is narrow. A gap is between the last filled and the first empty level there, a defect's included. The smooth cutoff is centred at 570 eV, or 510 eV in HSE06. The film is a bulk cell with no surfaces, whose plane is held at this strain from the same composition's stress-free wurtzite phase (positive is tensile). Its height is free. The cations are in one fixed quasi-random arrangement. VASP 6.6.1 repeated the r²SCAN+rVV10 points at (¼, ¼, ¼) and 600 eV. Coordinations are Hoppe's effective ones, with their weighted bond lengths. The dopants' and vacancies' sites aren't searched again in the reversed state, so it can differ in energy. Uniform reversal is a climbing elastic band on which the columns of atoms along c are held in step. The atoms are otherwise free. A barrier is its top over the starting state. That top wasn't tested for a second unstable direction, so a lower way may lie beside it. The polarisation is half the charge that a reversal moves along c, by Berry phases. Those phases, and the images' and the reversed state's energies, are at (¼, ¼, ¼). The steepest slope is the field along c at which the band's own path would run downhill throughout. Nothing is relaxed in a field, so it only estimates the intrinsic coercive field. Real films switch by nuclei and moving walls, at lower fields. The free path holds no atoms, and its barrier depends on the cell's size. It was searched with PET-MAD, on which its way between the saddles rests. The other methods have only the saddle that is highest in the main one.", "known_errors": ["The checks against measurements give mean differences, for r²SCAN+rVV10 unless another method is named. Our marks were set beforehand. A value's is in brackets, and changes between compositions or stresses have to be within 50% of their size, with 80% going the right way.", "The polarisation, against the remanent one of AlScN, AlBN, AlYN, AlGdN, GaScN and ZnMgO films: 7% off on 15 values (mark 10%); the changes are 37% off; 6 of 6 go the right way. This met our marks.", "The steepest slope of a uniform reversal's energy against its polarisation, in stress-free cells, against alloy films' coercive fields: 4.0 times as large on 9 values (mark 50%). This missed our marks. In clamped AlScN it's 6 times. Films switch by nuclei and moving walls.", "That slope's relative changes, against those of coercive fields: the changes are 39% off; 12 of 14 go the right way. This met our marks.", "Barriers have no measured values. Other dopants weren't checked, nor the effects of vacancies.", "VASP's r²SCAN+rVV10 differs by 1% on 6 barriers (of 228 meV per formula unit on average).", "In undoped crystals, on 24 barriers (of 409 meV per formula unit on average), the differences from the RPA are 3% for r²SCAN+rVV10, 4% for r²SCAN, 8% for PBEsol, 4% for LDA and 2% for HSE06.", "The free path is searched twice, the second time harder, and the lower sound one is kept. ", "Our DFT code warns that the Berry phases' mesh is coarse, but 2×2×4 k-points changed 7 polarisations by 0.2% at most.", "Another quasi-random arrangement of the dopants changed 12 uniform barriers by 4% on average, and 19 meV per formula unit at most."], "starting_state": {"r²SCAN+rVV10": {"a_A": 3.259, "c_A": 4.89, "c_over_a": 1.501, "mean_u": 0.3955, "least_and_most_buckling_of_a_column_A": [0.36, 0.59], "volume_per_cation_site_A3": 22.49, "by_element": {"Al": {"coordination": 3.9, "bond_A": 1.914, "bader_charge_e": 2.5}, "Zn": {"coordination": 3.9, "bond_A": 2.052, "bader_charge_e": 1.11}, "Ti": {"coordination": 3.9, "bond_A": 1.941, "bader_charge_e": 2.05}, "N": {"coordination": 3.9, "bond_A": 1.935, "bader_charge_e": -2.19}}, "mean_stress_in_the_plane_GPa": 10.1}, "gap_eV": {"r²SCAN+rVV10": 1.55, "HSE06": 2.51}}, "uniform_reversal": {"by the layered hexagonal structure": {"motion": "Each buckled layer flattens, and buckles the other way.", "barrier_meV_per_formula_unit": {"r²SCAN+rVV10": 142.1, "r²SCAN": 152.0, "PBEsol": 115.0, "LDA": 110.1, "HSE06": 148.5, "r²SCAN+rVV10 in VASP": 138.7}, "polarisation_uC_per_cm2": {"r²SCAN+rVV10": 113.0, "r²SCAN": 113.6, "PBEsol": 111.1}, "no_polarisation": {"LDA": "The gap falls under 0.15 eV on this route."}, "steepest_slope_as_a_field_there_and_back_MV_per_cm": {"r²SCAN+rVV10": [15.6, 15.0], "r²SCAN": [16.5, 15.9], "PBEsol": [12.8, 12.4]}, "reversed_state's_energy_meV_per_formula_unit": {"r²SCAN+rVV10": -2.5, "r²SCAN": -2.4, "PBEsol": -2.5, "LDA": -2.7}, "r²SCAN+rVV10": {"anions'_mean_travel_against_the_cations_A": 1.022, "effective_charge_of_an_anion_over_that_travel_e": -3.1, "images": {"charge_switched_uC_per_cm2": [0.0, 8.2, 19.4, 34.3, 53.3, 78.0, 110.8, 145.2, 171.0, 190.7, 206.0, 217.6, 226.1], "energy_meV_per_formula_unit": [0.0, 8.0, 30.1, 62.4, 97.1, 127.6, 142.0, 126.4, 94.5, 59.3, 27.2, 5.3, -2.5], "largest_force_left_eV_per_A": 0.06}}, "top": {"r²SCAN+rVV10": {"a_A": 3.259, "c_A": 4.356, "c_over_a": 1.337, "mean_u": 0.4984, "least_and_most_buckling_of_a_column_A": [-0.01, 0.03], "volume_per_cation_site_A3": 20.03, "by_element": {"Al": {"coordination": 4.1, "bond_A": 1.901, "bader_charge_e": 2.52}, "Zn": {"coordination": 4.1, "bond_A": 2.012, "bader_charge_e": 1.15}, "Ti": {"coordination": 4.3, "bond_A": 1.945, "bader_charge_e": 2.05}, "N": {"coordination": 4.1, "bond_A": 1.923, "bader_charge_e": -2.21}}, "mean_stress_in_the_plane_GPa": -11.2}, "gap_eV": {"r²SCAN+rVV10": 0.34, "HSE06": 1.25}}}}, "lowest_free_path_found": {"search": "PET-MAD relaxed 10 paths, towards 1 reversed state. The one that was kept, by its r²SCAN+rVV10 top, began as the route by the layered hexagonal structure, taken as a moving front. It has 13 high summits in PET-MAD, of which r²SCAN+rVV10 refined 1.", "barrier_meV_per_formula_unit": {"r²SCAN+rVV10": 66.6, "r²SCAN": 65.0, "PBEsol": 62.0, "LDA": 63.6, "HSE06": 65.0, "r²SCAN+rVV10 in VASP": 66.7}, "r²SCAN+rVV10": {"barrier_eV_per_cell": 3.2, "barrier_over_the_lowest_uniform_one": 0.47, "columns_at_the_top": {"under a fifth of the way": 9, "on their way": 2, "over four fifths of the way": 13}}, "top": {"r²SCAN+rVV10": {"a_A": 3.259, "c_A": 4.892, "c_over_a": 1.501, "mean_u": 0.5196, "least_and_most_buckling_of_a_column_A": [-0.58, 0.6], "volume_per_cation_site_A3": 22.49, "by_element": {"Al": {"coordination": 3.9, "bond_A": 1.909, "bader_charge_e": 2.5}, "Zn": {"coordination": 3.8, "bond_A": 2.039, "bader_charge_e": 1.11}, "Ti": {"coordination": 4.0, "bond_A": 1.943, "bader_charge_e": 2.05}, "N": {"coordination": 3.9, "bond_A": 1.93, "bader_charge_e": -2.19}}, "mean_stress_in_the_plane_GPa": 7.9}, "gap_eV": {"r²SCAN+rVV10": 1.0, "HSE06": 1.95}}}, "changes": {"from": "AlN with Zn on 16.7% of the cation sites and Ti on 16.7% of the cation sites, as a (0001) film at 0% biaxial strain", "the barrier to uniform reversal by the layered hexagonal structure, in meV per formula unit": {"r²SCAN+rVV10": -186.1, "r²SCAN": -182.9, "PBEsol": -178.6, "LDA": -186.6, "HSE06": -183.4, "methods_agree_on_the_sign": "yes"}, "the barrier on the lowest free path found, in meV per formula unit": {"r²SCAN+rVV10": -24.5, "r²SCAN": -22.7, "PBEsol": -25.0, "LDA": -26.9, "HSE06": -23.1, "methods_agree_on_the_sign": "yes"}, "the polarisation that reverses by the layered hexagonal structure, in μC/cm²": {"r²SCAN+rVV10": -15.8, "r²SCAN": -15.0, "PBEsol": -16.9, "methods_agree_on_the_sign": "yes among these, but there is no value in LDA"}}, "r²SCAN+rVV10_structure_at_the_top_by_the_layered_hexagonal_structure": {"cell_A": [[9.776, 0.0, 0.0], [0.0, 11.288, 0.0], [0.0, 0.0, 8.712]], "fractional_positions": {"Al": "0.9982 0.0044 0.9752; 0.1650 0.2488 0.9760; 0.0010 0.1648 0.2250; 0.9934 0.0019 0.4730; 0.1653 0.2483 0.4727; 0.0007 0.1663 0.7234; 0.1625 0.4138 0.7223; 0.9962 0.6712 0.2273; 0.1684 0.9232 0.2257; 0.9978 0.4994 0.4740; 0.9923 0.6670 0.7215; 0.1647 0.9223 0.7229; 0.3334 0.1660 0.2302; 0.4998 0.4108 0.2236; 0.5011 0.2475 0.4819; 0.3351 0.5008 0.9633; 0.5038 0.7493 0.9564; 0.5002 0.9216 0.2210; 0.5080 0.7524 0.4917; 0.5027 0.9195 0.7283; 0.8339 0.2457 0.9665; 0.6640 0.1636 0.2267; 0.6682 0.9982 0.4727; 0.8324 0.2459 0.4822; 0.6686 0.1617 0.7219; 0.8355 0.4132 0.7211; 0.6648 0.4968 0.9591; 0.8324 0.9220 0.2147; 0.6678 0.4991 0.4900; 0.8294 0.7556 0.4770; 0.6730 0.6669 0.7274; 0.8327 0.9192 0.7336", "Zn": "0.1683 0.4139 0.2273; 0.3364 0.0017 0.9716; 0.3401 0.0034 0.4775; 0.3284 0.1606 0.7173; 0.5018 0.4140 0.7260; 0.3333 0.6722 0.7240; 0.6649 0.9996 0.9756; 0.8280 0.7538 0.9706", "Ti": "0.0024 0.4982 0.9758; 0.1670 0.7545 0.9676; 0.1639 0.7535 0.4802; 0.4971 0.2493 0.9622; 0.3379 0.6665 0.2231; 0.3354 0.4972 0.4892; 0.8305 0.4113 0.2282; 0.6695 0.6667 0.2203", "N": "0.0012 0.0012 0.2241; 0.1623 0.2445 0.2212; 0.9977 0.1672 0.4732; 0.1610 0.4176 0.4852; 0.9998 0.0023 0.7223; 0.1568 0.2532 0.7256; 0.9984 0.1684 0.9735; 0.1697 0.4181 0.9619; 0.9926 0.5064 0.2221; 0.1623 0.7524 0.2233; 0.9952 0.6638 0.4711; 0.1540 0.9137 0.4715; 0.9961 0.5017 0.7254; 0.1537 0.7539 0.7226; 0.0025 0.6642 0.9755; 0.1559 0.9152 0.9749; 0.3324 0.9991 0.2253; 0.5036 0.2487 0.2225; 0.3332 0.1805 0.4584; 0.5052 0.4159 0.4608; 0.3323 0.9875 0.7219; 0.5073 0.2443 0.7241; 0.3307 0.1756 0.9890; 0.4988 0.4222 0.9871; 0.3404 0.5023 0.2260; 0.5052 0.7512 0.2240; 0.3396 0.6699 0.4623; 0.5101 0.9096 0.4691; 0.3264 0.4987 0.7208; 0.5116 0.7507 0.7231; 0.3378 0.6665 0.9841; 0.5019 0.9062 0.9779; 0.6677 0.0014 0.2378; 0.8330 0.2452 0.2236; 0.6682 0.1683 0.4731; 0.8341 0.4143 0.4731; 0.6687 0.9997 0.7084; 0.8338 0.2496 0.7233; 0.6696 0.1723 0.9739; 0.8308 0.4126 0.9751; 0.6659 0.4951 0.2244; 0.8345 0.7543 0.2374; 0.6675 0.6620 0.4707; 0.8352 0.9178 0.4719; 0.6780 0.5024 0.7232; 0.8332 0.7516 0.7096; 0.6609 0.6582 0.9764; 0.8412 0.9213 0.9742"}}, "run_times": ["one route's r²SCAN+rVV10 relaxations and elastic bands in our DFT code, with starts and steps from PET-MAD (96 atoms): 621 s on 8 vCPUs (AMD EPYC 9755).", "a search for paths with PET-MAD, and its r²SCAN+rVV10 saddles in our DFT code, 2 runs (96 atoms): 2,951 to 5,341 s each on 16 vCPUs (AMD EPYC 9755, Intel Xeon 6975P-C).", "r²SCAN+rVV10 single points in our DFT code, with a search for lower electronic states and Bader charges (96 atoms): 921 s on 8 vCPUs (AMD EPYC 9755).", "the phases, bands and saddle relaxed again in r²SCAN, in our DFT code, with steps from PET-MAD (96 atoms): 615 s on 8 vCPUs (AMD EPYC 9755).", "r²SCAN single points in our DFT code, with a search for lower electronic states (96 atoms): 589 s on 8 vCPUs (AMD EPYC 9755).", "the phases, bands and saddle relaxed again in PBEsol, in our DFT code, with steps from PET-MAD (96 atoms): 341 s on 8 vCPUs (AMD EPYC 9755).", "PBEsol single points in our DFT code, with a search for lower electronic states (96 atoms): 252 s on 8 vCPUs (AMD EPYC 9755).", "the phases, bands and saddle relaxed again in LDA, in our DFT code, with steps from PET-MAD (96 atoms): 358 s on 8 vCPUs (AMD EPYC 9755).", "LDA single points in our DFT code, with a search for lower electronic states (96 atoms): 205 s on 8 vCPUs (AMD EPYC 9755).", "HSE06 single points in our DFT code, with a search for lower electronic states (96 atoms): 73 s on one H100.", "r²SCAN+rVV10 single points in our DFT code, with a search for lower electronic states and Berry phases (96 atoms): 534 s on 8 vCPUs (AMD EPYC 9755).", "r²SCAN single points in our DFT code, with a search for lower electronic states and Berry phases (96 atoms): 697 s on 8 vCPUs (AMD EPYC 9755).", "PBEsol single points in our DFT code, with a search for lower electronic states and Berry phases (96 atoms): 286 s on 8 vCPUs (AMD EPYC 9755).", "LDA single points in our DFT code, with a search for lower electronic states and Berry phases (96 atoms): 251 s on 8 vCPUs (AMD EPYC 9755)."]}